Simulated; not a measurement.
{"formula": "Zn2MoO4(SeO3)", "space_group": "P2_1", "property": "infrared spectrum", "method": {"name": "r²SCAN, from the harmonic vibrations at Γ and the Born charges", "program": "dft", "known_error": "In our tests of r²SCAN on 200 measured infrared and Raman lines of 41 crystals, half of the frequencies were within 1.6% and nine in ten within 7%, soft ones worst, but no intensity was compared with a measurement."}, "notes": ["By symmetry, the optical modes are 32A + 31B, seen in both Raman and infrared spectra.", "Only a few kinds of bond are examined in naming a mode's motion, so it may also stretch others.", "The lines are at their harmonic, transverse frequencies. Stability away from Γ wasn't calculated. Intensities are areas, averaged over directions and for a mole of the formula as it's written. A relative one has the largest as 100. Brackets give the direction of the field that is absorbed. Only the main shares of the kinetic energy are given.", "The remaining notes are on the crystal's structure and ground state.", "In a wide-gap oxide of Ti, V, Nb, Ta, Mo or W, the gap in r²SCAN is typically 0 to 15% below the measured edge of absorption, by our tests."], "caution": "Some of these results are doubtful; see the notes after them.", "values": {"infrared_active_lines": 63, "strongest_line_cm-1": 696, "its_intensity_km_per_mol": 1174, "total_intensity_km_per_mol": 6908, "highest_polar_longitudinal_frequency_cm-1": 962, "lines": [{"frequency_cm-1": 64, "symmetry": "B (⊥ b)", "relative_intensity": 0, "raman_active": true, "kinetic_energy": "O 35%, Mo 29%, Se 20%"}, {"frequency_cm-1": 68, "symmetry": "A (∥ b)", "relative_intensity": 0, "raman_active": true, "kinetic_energy": "O 42%, Mo 31%, Se 15%"}, {"frequency_cm-1": 74, "symmetry": "A (∥ b)", "relative_intensity": 0, "raman_active": true, "kinetic_energy": "Zn 38%, O 35%"}, {"frequency_cm-1": 78, "symmetry": "B (⊥ b)", "relative_intensity": 1, "raman_active": true, "kinetic_energy": "O 43%, Mo 40%"}, {"frequency_cm-1": 86, "symmetry": "A (∥ b)", "relative_intensity": 0, "raman_active": true, "kinetic_energy": "Zn 42%, O 22%, Mo 21%"}, {"frequency_cm-1": 95, "symmetry": "A (∥ b)", "relative_intensity": 0, "raman_active": true, "kinetic_energy": "O 60%, Zn 24%"}, {"frequency_cm-1": 99, "symmetry": "A (∥ b)", "relative_intensity": 0, "raman_active": true, "kinetic_energy": "O 45%, Zn 28%, Se 20%"}, {"frequency_cm-1": 105, "symmetry": "A (∥ b)", "relative_intensity": 1, "raman_active": true, "kinetic_energy": "Zn 33%, O 31%, Se 21%"}, {"frequency_cm-1": 110, "symmetry": "B (⊥ b)", "relative_intensity": 0, "raman_active": true, "kinetic_energy": "O 57%, Zn 30%"}, {"frequency_cm-1": 119, "symmetry": "B (⊥ b)", "relative_intensity": 3, "raman_active": true, "kinetic_energy": "O 53%, Zn 28%"}, {"frequency_cm-1": 121, "symmetry": "B (⊥ b)", "relative_intensity": 3, "raman_active": true, "kinetic_energy": "Zn 49%, O 38%"}, {"frequency_cm-1": 127, "symmetry": "A (∥ b)", "relative_intensity": 1, "raman_active": true, "kinetic_energy": "Zn 36%, O 31%, Se 26%"}, {"frequency_cm-1": 131, "symmetry": "B (⊥ b)", "relative_intensity": 5, "raman_active": true, "kinetic_energy": "Zn 65%, O 29%"}, {"frequency_cm-1": 140, "symmetry": "A (∥ b)", "relative_intensity": 4, "raman_active": true, "kinetic_energy": "O 77%"}, {"frequency_cm-1": 146, "symmetry": "B (⊥ b)", "relative_intensity": 0, "raman_active": true, "kinetic_energy": "O 43%, Se 28%, Zn 23%"}, {"frequency_cm-1": 153, "symmetry": "B (⊥ b)", "relative_intensity": 2, "raman_active": true, "kinetic_energy": "O 39%, Zn 31%, Se 20%"}, {"frequency_cm-1": 160, "symmetry": "A (∥ b)", "relative_intensity": 3, "raman_active": true, "kinetic_energy": "Zn 48%, O 46%"}, {"frequency_cm-1": 164, "symmetry": "B (⊥ b)", "relative_intensity": 3, "raman_active": true, "kinetic_energy": "O 65%, Zn 21%"}, {"frequency_cm-1": 168, "symmetry": "A (∥ b)", "relative_intensity": 0, "raman_active": true, "kinetic_energy": "O 55%, Zn 29%"}, {"frequency_cm-1": 173, "symmetry": "B (⊥ b)", "relative_intensity": 8, "raman_active": true, "kinetic_energy": "Zn 59%, O 30%"}, {"frequency_cm-1": 179, "symmetry": "A (∥ b)", "relative_intensity": 4, "raman_active": true, "kinetic_energy": "Zn 46%, O 41%"}, {"frequency_cm-1": 190, "symmetry": "A (∥ b)", "relative_intensity": 0, "raman_active": true, "kinetic_energy": "Zn 42%, Se 32%, O 23%"}, {"frequency_cm-1": 201, "symmetry": "A (∥ b)", "relative_intensity": 0, "raman_active": true, "kinetic_energy": "Zn 53%, O 26%"}, {"frequency_cm-1": 202, "symmetry": "B (⊥ b)", "relative_intensity": 0, "raman_active": true, "kinetic_energy": "Zn 48%, O 32%, Se 20%"}, {"frequency_cm-1": 212, "symmetry": "B (⊥ b)", "relative_intensity": 4, "raman_active": true, "kinetic_energy": "Zn 50%, Se 25%, O 20%"}, {"frequency_cm-1": 215, "symmetry": "A (∥ b)", "relative_intensity": 6, "raman_active": true, "kinetic_energy": "O 49%, Zn 32%, Mo 17%"}, {"frequency_cm-1": 249, "symmetry": "B (⊥ b)", "relative_intensity": 7, "raman_active": true, "kinetic_energy": "O 59%, Zn 22%, Mo 18%"}, {"frequency_cm-1": 264, "symmetry": "B (⊥ b)", "relative_intensity": 3, "raman_active": true, "kinetic_energy": "O 81%"}, {"frequency_cm-1": 275, "symmetry": "A (∥ b)", "relative_intensity": 0, "raman_active": true, "kinetic_energy": "O 60%, Zn 29%"}, {"frequency_cm-1": 280, "symmetry": "A (∥ b)", "relative_intensity": 0, "raman_active": true, "kinetic_energy": "O 68%"}, {"frequency_cm-1": 286, "symmetry": "B (⊥ b)", "relative_intensity": 2, "raman_active": true, "kinetic_energy": "O 81%"}, {"frequency_cm-1": 310, "symmetry": "B (⊥ b)", "relative_intensity": 6, "raman_active": true, "kinetic_energy": "O 65%, Zn 22%"}, {"frequency_cm-1": 311, "symmetry": "A (∥ b)", "relative_intensity": 0, "raman_active": true, "kinetic_energy": "O 79%"}, {"frequency_cm-1": 314, "symmetry": "B (⊥ b)", "relative_intensity": 2, "raman_active": true, "kinetic_energy": "O 78%"}, {"frequency_cm-1": 321, "symmetry": "A (∥ b)", "relative_intensity": 0, "raman_active": true, "kinetic_energy": "O 76%"}, {"frequency_cm-1": 328, "symmetry": "A (∥ b)", "relative_intensity": 0, "raman_active": true, "kinetic_energy": "O 85%"}, {"frequency_cm-1": 331, "symmetry": "B (⊥ b)", "relative_intensity": 0, "raman_active": true, "kinetic_energy": "O 78%"}, {"frequency_cm-1": 345, "symmetry": "B (⊥ b)", "relative_intensity": 5, "raman_active": true, "kinetic_energy": "O 81%"}, {"frequency_cm-1": 353, "symmetry": "A (∥ b)", "relative_intensity": 5, "raman_active": true, "kinetic_energy": "O 86%"}, {"frequency_cm-1": 367, "symmetry": "A (∥ b)", "relative_intensity": 1, "raman_active": true, "kinetic_energy": "O 85%"}, {"frequency_cm-1": 372, "symmetry": "B (⊥ b)", "relative_intensity": 0, "raman_active": true, "kinetic_energy": "O 96%"}, {"frequency_cm-1": 395, "symmetry": "A (∥ b)", "relative_intensity": 15, "raman_active": true, "kinetic_energy": "O 85%"}, {"frequency_cm-1": 404, "symmetry": "A (∥ b)", "relative_intensity": 7, "raman_active": true, "kinetic_energy": "O 82%"}, {"frequency_cm-1": 413, "symmetry": "B (⊥ b)", "relative_intensity": 0, "raman_active": true, "kinetic_energy": "O 81%"}, {"frequency_cm-1": 428, "symmetry": "B (⊥ b)", "relative_intensity": 4, "raman_active": true, "kinetic_energy": "O 82%"}, {"frequency_cm-1": 478, "symmetry": "B (⊥ b)", "relative_intensity": 10, "raman_active": true, "kinetic_energy": "O 95%"}, {"frequency_cm-1": 494, "symmetry": "A (∥ b)", "relative_intensity": 0, "raman_active": true, "kinetic_energy": "O 94%"}, {"frequency_cm-1": 537, "symmetry": "A (∥ b)", "relative_intensity": 1, "raman_active": true, "kinetic_energy": "O 81%, Se 16%"}, {"frequency_cm-1": 545, "symmetry": "B (⊥ b)", "relative_intensity": 42, "raman_active": true, "kinetic_energy": "O 81%"}, {"frequency_cm-1": 684, "symmetry": "A (∥ b)", "relative_intensity": 18, "raman_active": true, "kinetic_energy": "O 86%", "motion": "stretches Se–O"}, {"frequency_cm-1": 696, "symmetry": "B (⊥ b)", "relative_intensity": 100, "raman_active": true, "kinetic_energy": "O 85%", "motion": "stretches Se–O"}, {"frequency_cm-1": 702, "symmetry": "A (∥ b)", "relative_intensity": 15, "raman_active": true, "kinetic_energy": "O 86%", "motion": "stretches Se–O"}, {"frequency_cm-1": 736, "symmetry": "B (⊥ b)", "relative_intensity": 13, "raman_active": true, "kinetic_energy": "O 84%", "motion": "stretches Se–O"}, {"frequency_cm-1": 778, "symmetry": "B (⊥ b)", "relative_intensity": 57, "raman_active": true, "kinetic_energy": "O 87%", "motion": "stretches Se–O and Mo–O"}, {"frequency_cm-1": 795, "symmetry": "A (∥ b)", "relative_intensity": 5, "raman_active": true, "kinetic_energy": "O 82%, Mo 17%", "motion": "stretches Mo–O"}, {"frequency_cm-1": 810, "symmetry": "A (∥ b)", "relative_intensity": 0, "raman_active": true, "kinetic_energy": "O 90%", "motion": "stretches Se–O"}, {"frequency_cm-1": 821, "symmetry": "A (∥ b)", "relative_intensity": 92, "raman_active": true, "kinetic_energy": "O 81%, Mo 19%", "motion": "stretches Mo–O"}, {"frequency_cm-1": 830, "symmetry": "B (⊥ b)", "relative_intensity": 27, "raman_active": true, "kinetic_energy": "O 84%", "motion": "stretches Mo–O and Se–O"}, {"frequency_cm-1": 869, "symmetry": "B (⊥ b)", "relative_intensity": 77, "raman_active": true, "kinetic_energy": "O 82%, Mo 17%", "motion": "stretches Mo–O"}, {"frequency_cm-1": 879, "symmetry": "A (∥ b)", "relative_intensity": 4, "raman_active": true, "kinetic_energy": "O 84%, Mo 16%", "motion": "stretches Mo–O"}, {"frequency_cm-1": 920, "symmetry": "B (⊥ b)", "relative_intensity": 2, "raman_active": true, "kinetic_energy": "O 86%", "motion": "stretches Mo–O"}, {"frequency_cm-1": 944, "symmetry": "B (⊥ b)", "relative_intensity": 12, "raman_active": true, "kinetic_energy": "O 95%", "motion": "stretches Mo–O"}, {"frequency_cm-1": 947, "symmetry": "A (∥ b)", "relative_intensity": 0, "raman_active": true, "kinetic_energy": "O 99%", "motion": "stretches Mo–O"}]}, "structure": {"cell": {"a": 5.146, "b": 8.321, "c": 7.228, "beta": 98.66}, "sites": [["Zn", "2a", 0.0345, 0, 0.2726], ["Zn", "2a", 0.4394, 0.1767, 0.9853], ["Mo", "2a", 0.4272, 0.665, 0.4836], ["Se", "2a", 0.0391, 0.8783, 0.8854], ["O", "2a", 0.1664, 0.3426, 0.9512], ["O", "2a", 0.2043, 0.6993, 0.8799], ["O", "2a", 0.2206, 0.514, 0.5517], ["O", "2a", 0.2522, 0.846, 0.4498], ["O", "2a", 0.2594, 0.9773, 0.0489], ["O", "2a", 0.2946, 0.1869, 0.338], ["O", "2a", 0.478, 0.109, 0.7327]], "relaxed_in": "r²SCAN", "starting_structure": "a measured one from the Crystallography Open Database"}, "ground_state": {"method": "r²SCAN", "program": "dft", "energy_above_hull_meV_per_atom": 0, "magnetic_order": "none"}, "notes_on_the_results": {"notes": ["The second strongest line, at 821 cm⁻¹, is 92% as strong as the strongest, so a small error could make them change places.", "The Born charges, as means over directions and each element's atoms, are 2.52 for Zn, 4.26 for Mo, 2.83 for Se and −1.73 for O. A line's dipole needn't follow from the mean Born charges, since their principal values run from 1.88 to 3.51 for Se and from −4.00 to −0.70 for O."]}, "run_times": {"this_property": ["r²SCAN DFPT Γ-point phonons, permittivity and Born charges with their ground state (22 atoms, 36 k-points, further k-points of its own for the field's response): 1.8 min on 16 vCPUs (AMD EPYC)."]}}